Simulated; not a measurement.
{"formula": "Li2ZrCl6", "space_group": "R-3", "property": "band gap", "method": {"name": "HSE06, without phonons or spin–orbit coupling, but for the values that name the coupling", "program": "dft"}, "notes": ["Coordinates of k are in the reciprocal axes of the conventional cell."], "structure": {"cell": {"a": 6.308, "c": 17.493}, "sites": [["Li", "6c", 0, 0, 0.3331], ["Zr", "3a", 0, 0, 0], ["Cl", "18f", 0.0009, 0.3246, 0.0798]], "relaxed_in": "r²SCAN+rVV10", "starting_structure": "a calculated one, made by putting other elements into a structure from the Materials Project or the Crystallography Open Database and relaxing it with the learned potential PET-OMat"}, "values": {"band_gap_eV": 4.83, "gap_type": "indirect", "valence_top_at": "Γ", "conduction_bottom_at": "zone-boundary point k = (0.5, 0, 0.5)", "least_direct_gap_eV": 4.93, "least_direct_gap_at": "Γ", "band_gap_with_spin_orbit_eV": 4.81}, "ground_state": {"method": "r²SCAN+rVV10", "program": "dft", "energy_above_hull_meV_per_atom": 0, "band_gap_eV": 3.94, "magnetic_order": "none"}, "notes_on_the_results": {"notes": ["The gap with spin–orbit coupling is HSE06's, less the 0.02 eV that the coupling takes from the gap in r²SCAN on this structure."], "on_the_method": {"known_error": "In our tests on ten ionic halides to which it gave 4 to 6 eV, HSE06 was 1.1 to 2.6 eV narrower than the measured band gap."}}, "run_times": {"this_property": ["HSE06 single point with band energies (9 atoms, 3×3×3 k-mesh, bands at 4 k-points): 10 s on 16 vCPUs (AMD EPYC).", "r²SCAN single point, 2 runs (9 atoms): 6 s (4×4×4 k-mesh) and 10 s (6×6×6 k-mesh) on 4 vCPUs (Intel Xeon).", "r²SCAN single point with band energies, 3 runs (9 atoms, 4×4×4 k-mesh): from 10 s (bands at 40 k-points) to 13 s (bands at 68 k-points) on 4 vCPUs (Intel Xeon), summing to 33 s.", "r²SCAN+SOC single point with band energies (9 atoms, 4×4×4 k-mesh, with a search for the band edges over many further k-points): 7 s on 16 vCPUs (Intel Xeon).", "Together these used 7.8 vCPU-minutes.", "Of these, the runs added for a study of the band edges with spin–orbit coupling (methods run: r²SCAN, r²SCAN+SOC) used 5.1 vCPU-minutes.", "A calculation may also rest on runs that weren't added for it."]}}